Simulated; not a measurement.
{"formula": "Zr3Ta3N", "space_group": "Fd-3m", "property": "surface energy and work function", "of": {"face": "(1 0 0)", "termination": "half a plane of Ta2N2, with 2 Ta at 0.53 Å beneath it as cut"}, "method": {"name": "r²SCAN on a slab", "program": "dft", "known_error": "In our r²SCAN tests, work functions were 0.2 eV too low on average and up to 0.7 (37 faces of 16 crystals), and five elements' mean surface energies within 21% of measurement; compounds' are untested."}, "notes": ["The surface stress is rough: in our test on one face of a metal, it went from 0.8 to 1.9 N/m with the mesh and the thickness.", "The cut leaves half of one plane on each side, and a face that ends in a whole plane can have very different values.", "The cut breaks 22.6 Zr–Ta (2.99 to 3.29 Å), 15.1 Zr–Zr (3.29 to 3.37 Å), 7.5 Ta–Ta (2.73 Å) and 7.5 Zr–N (2.35 Å) bonds per nm², for the two new faces together.", "The slab is bare and stoichiometric. A learned potential (PET-OMat) chose its cut and starting positions, from which r²SCAN relaxed it. A reconstruction may have been missed, and no other thickness was tried.", "The values leave out spin–orbit coupling."], "caution": "Some of these results are doubtful; see the notes after them.", "structure": {"origin_choice": 2, "cell": {"a": 12.623}, "sites": [["Zr", "48f", 0.4407, 0.125, 0.125], ["Ta", "16c", 0, 0, 0], ["Ta", "32e", 0.2081, 0.2081, 0.2081], ["N", "16d", 0.5, 0.5, 0.5]], "relaxed_in": "r²SCAN", "starting_structure": "a calculated one from the Alexandria database", "slab": {"atoms": 56, "thickness_A": 12.6, "surface_cell": {"a": 8.93, "b": 8.93, "gamma": 90.0}}}, "values": {"surface_energy_J_per_m2": 2.11, "work_function_eV": 3.48, "tensile_surface_stress_averaged_over_directions_N_per_m": 0.4, "outer_atoms_move_out_from_slab_middle_A": {"Ta": -0.23, "N": -1.04}}, "ground_state": {"method": "r²SCAN", "program": "dft", "energy_above_hull_meV_per_atom": 85, "magnetic_order": "none"}, "notes_on_the_results": {"notes": ["Relaxing forms new Ta–N bonds of 2.55 Å.", "It moves N atoms by up to 1.1 Å, so the values are of a face that has rearranged, and may no longer end as it was cut.", "Another cut of this face gives 2.37 J/m², as the mean of its two sides."]}, "run_times": {"this_property": ["The learned potential PET-OMat, first guess at the structure, which DFT may not use (28 atoms): 8 s on 4 vCPUs (Intel Xeon).", "The learned potential PET-OMat, screening and relaxations of candidate slabs, 3 runs (at most 112 atoms): from 78 s (1 face) to 4.1 min (7 faces) on 16 vCPUs (Intel Xeon), summing to 7.0 min.", "r²SCAN relaxation in a fixed cell, 5 runs (cell with vacuum): from 45 s (56 atoms, 25 k-points, 5 steps) to 5.1 min (84 atoms, 15 k-points, 6 steps) on 16 vCPUs, summing to 11 min.", "r²SCAN single point, 8 runs: from 1.7 min to 3.4 min (both of those: 56 atoms, 49 k-points, cell with vacuum) on 16 vCPUs, summing to 20 min.", "Together these used 10 vCPU-hours.", "These runs were for 5 cuts of its faces together."]}}